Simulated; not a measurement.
{"formula": "Ta6Co16Ge7", "space_group": "Fm-3m", "property": "magnetocrystalline anisotropy and orbital moments", "method": {"name": "r²SCAN with spin–orbit coupling, by second variation with a local stand-in for r²SCAN's exchange–correlation kernel in the spins' response", "program": "dft", "known_error": "We haven't tested its orbital moments against measurements."}, "notes": ["Orbital moments are means over a site's atoms, within atomic spheres, in second variation, and positive where parallel to the atom's spin.", "The finest k-mesh has 125 points, with 197 empty bands and a smearing of 0.1 eV.", "The remaining notes are on the crystal's structure and ground state.", "r²SCAN puts the magnetic metals Cr, Fe and Co too low in energy beside many of their compounds, so one that has been made can seem unstable, most of all where that element is among its competing phases.", "r²SCAN can give a metal moments that are too large, or that the real one lacks, and can choose the wrong order."], "structure": {"cell": {"a": 11.321}, "sites": [["Ta", "24e", 0.2997, 0, 0], ["Co", "32f", 0.1188, 0.1188, 0.1188], ["Co", "32f", 0.3299, 0.3299, 0.3299], ["Ge", "4a", 0, 0, 0], ["Ge", "24d", 0, 0.25, 0.25]], "relaxed_in": "r²SCAN", "starting_structure": "a calculated one from the Materials Project"}, "values": {"anisotropy_constant_MJ_per_m3": null, "orbital_moments_μB": {"spins along a": {"Co1": 0.054, "Co2": 0.069}}}, "ground_state": {"method": "r²SCAN", "program": "dft", "energy_above_hull_meV_per_atom": 94, "magnetic_order": "antiferromagnetic"}, "notes_on_the_results": {"notes": ["In the calculated order, spins are parallel out to 2.56 Å, and opposed in all of the Co1–Co1 pairs at 2.69 Å and in none at 3.80 Å. An element's sites are numbered as they come in the structure. The real crystal's pattern can be another.", "Spin–orbit coupling is added to the collinear state by second variation. In r²SCAN the spin moments within atomic spheres are Co1 ±1.03, Co2 ±1.28 μB.", "The crystal and its order are cubic, so to second order in the coupling no direction is favoured. The fourth-order constant that is left isn't calculated. In a metal it is usually some hundredths of a MJ/m³, but can be much more where an atom has a large orbital moment."]}, "run_times": {"this_property": ["r²SCAN single point with force-theorem magnetic anisotropy (29 atoms, 5×5×5 k-mesh, spin-polarised): 2.5 min on 16 vCPUs (AMD EPYC)."]}}